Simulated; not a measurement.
{"series": "Wet etching by H₂O₂, as an oxidant, with 3 further water molecules: MF–H with two M′H₃ groups", "what_changes": "the elements M and M′", "about": "These values are gathered from the members' own records, and the series may have further members that aren't given here. A pair of members is compared in the methods that have both. The methods disagree on it if two put it in opposite orders, each by more than any stated margin, and it's otherwise too close to tell if one is within that margin. Signs are counted likewise. A percentage is null where the mean size is within the margin. Agreement between methods doesn't show that they're right.", "quantities": [{"quantity": "the free-energy barrier at 25 °C, in kJ/mol, as the largest rise from the separate reactants, their complex or an intermediate", "methods_and_checks": ["Each cluster is a free molecule, whose name gives the bond that breaks after a dash, or as atoms 1 and 2 of its SMILES, and one step's rate isn't a film's etch rate. The functionals' values are def2-TZVPD single points by PySCF 2.15.1, in SMD water unless another continuum is named, on B3LYP-D4's structures, which a learned potential proposed, and with B3LYP-D4's vibrations. Any CCSD(T) is Psi4 1.11's DLPNO, with MP2's correction to the basis limit and ωB97M-V's solvation. The separate reactants are the cluster alone, and the etchant with its waters, each at 1 mol/L but for water, which is pure. Every method's barrier is along the path whose top is the lowest found by ωB97M-V, though it may start from a minimum beside that path, and every method's highest free energy is on that same path, which needn't be the lowest by the other methods. These calculations missed their check against measurements. ωB97M-V's barriers are 13 kJ/mol (17%) off on average for molecules in water, and order 49 of 53 clearly different pairs rightly, but its differences are about as far off as the measured ones are large. Against films' etch rates it's 27 kJ/mol (30%) off for Si, Ge and their compounds, and 44 (54%) too low for metals' oxides. It orders only 24 of 35 clear pairs of films rightly, and wrongly makes nitride faster than silica in dilute HF, and Ge slower than Si in H₂O₂.", "In our oxidations by peroxides, ωB97M-V is on average 14 kJ/mol (about 12% of the barrier) above CCSD(T) at 100 highest saddles whose O–O is over 1.7 Å, by up to 49, but on average level with it at 292 shorter ones. So a barrier with a long O–O is probably too high, and its choice between two mechanisms with unlike O–O lengths is unreliable.", "The products' complex is the lowest oxidised form that was found, which may lie further steps beyond the last saddle."], "members": [{"member": "Si(SiH₃)₂F–H", "note": "Oxidation in several steps.", "ωB97M-V": 105.2, "PBE0-D3(BJ)": 93.0, "r²SCAN-D4": 62.1, "LC-ωPBE-D3(BJ)": 123.1, "CCSD(T)": 110.9, "ωB97M-V in C-PCM": 108.5}, {"member": "Ge(SiH₃)₂F–H", "note": "Oxidation in several steps. Its record lists a doubt.", "ωB97M-V": 141.3, "PBE0-D3(BJ)": 128.9, "LC-ωPBE-D3(BJ)": 162.2, "ωB97M-V in C-PCM": 142.8}, {"member": "Ge(GeH₃)₂F–H", "note": "Oxidation in several steps.", "ωB97M-V": 144.5, "PBE0-D3(BJ)": 132.5, "LC-ωPBE-D3(BJ)": 164.3, "ωB97M-V in C-PCM": 153.2}]}, {"quantity": "the path's highest free energy above the separate reactants at 25 °C, in kJ/mol", "methods_and_checks": ["Each cluster is a free molecule, whose name gives the bond that breaks after a dash, or as atoms 1 and 2 of its SMILES, and one step's rate isn't a film's etch rate. The functionals' values are def2-TZVPD single points by PySCF 2.15.1, in SMD water unless another continuum is named, on B3LYP-D4's structures, which a learned potential proposed, and with B3LYP-D4's vibrations. Any CCSD(T) is Psi4 1.11's DLPNO, with MP2's correction to the basis limit and ωB97M-V's solvation. The separate reactants are the cluster alone, and the etchant with its waters, each at 1 mol/L but for water, which is pure. Every method's barrier is along the path whose top is the lowest found by ωB97M-V, though it may start from a minimum beside that path, and every method's highest free energy is on that same path, which needn't be the lowest by the other methods. These calculations missed their check against measurements. ωB97M-V's barriers are 13 kJ/mol (17%) off on average for molecules in water, and order 49 of 53 clearly different pairs rightly, but its differences are about as far off as the measured ones are large. Against films' etch rates it's 27 kJ/mol (30%) off for Si, Ge and their compounds, and 44 (54%) too low for metals' oxides. It orders only 24 of 35 clear pairs of films rightly, and wrongly makes nitride faster than silica in dilute HF, and Ge slower than Si in H₂O₂.", "In our oxidations by peroxides, ωB97M-V is on average 14 kJ/mol (about 12% of the barrier) above CCSD(T) at 100 highest saddles whose O–O is over 1.7 Å, by up to 49, but on average level with it at 292 shorter ones. So a barrier with a long O–O is probably too high, and its choice between two mechanisms with unlike O–O lengths is unreliable.", "The products' complex is the lowest oxidised form that was found, which may lie further steps beyond the last saddle."], "members": [{"member": "Si(SiH₃)₂F–H", "ωB97M-V": 105.2, "PBE0-D3(BJ)": 93.0, "r²SCAN-D4": 62.1, "LC-ωPBE-D3(BJ)": 123.1, "CCSD(T)": 110.9, "ωB97M-V in C-PCM": 108.5}, {"member": "Ge(SiH₃)₂F–H", "ωB97M-V": 141.3, "PBE0-D3(BJ)": 128.9, "LC-ωPBE-D3(BJ)": 162.2, "ωB97M-V in C-PCM": 142.8}, {"member": "Ge(GeH₃)₂F–H", "ωB97M-V": 144.5, "PBE0-D3(BJ)": 132.5, "LC-ωPBE-D3(BJ)": 164.3, "ωB97M-V in C-PCM": 153.2}]}, {"quantity": "the free energy of the whole reaction with the neutral reagent, between separate molecules with no explicit water at 25 °C, in kJ/mol", "methods_and_checks": ["Each cluster is a free molecule, whose name gives the bond that breaks after a dash, or as atoms 1 and 2 of its SMILES, and one step's rate isn't a film's etch rate. The functionals' values are def2-TZVPD single points by PySCF 2.15.1, in SMD water unless another continuum is named, on B3LYP-D4's structures, which a learned potential proposed, and with B3LYP-D4's vibrations. Any CCSD(T) is Psi4 1.11's DLPNO, with MP2's correction to the basis limit and ωB97M-V's solvation. The separate reactants are the cluster alone, and the etchant with its waters, each at 1 mol/L but for water, which is pure.", "Against eight measured equilibria, ωB97M-V's net reactions are 28 kJ/mol (109%) too favourable for the four in which HF replaces a borate's OH, and 6 (47%) off on average for the rest."], "members": [{"member": "Si(SiH₃)₂F–H", "ωB97M-V": -432.6, "PBE0-D3(BJ)": -425.4, "r²SCAN-D4": -428.9, "LC-ωPBE-D3(BJ)": -432.9, "CCSD(T)": -443.4, "ωB97M-V in C-PCM": -430.2}, {"member": "Ge(SiH₃)₂F–H", "ωB97M-V": -372.3, "PBE0-D3(BJ)": -366.9, "r²SCAN-D4": -370.1, "LC-ωPBE-D3(BJ)": -372.0, "CCSD(T)": -382.2, "ωB97M-V in C-PCM": -367.8}, {"member": "Ge(GeH₃)₂F–H", "ωB97M-V": -375.9, "PBE0-D3(BJ)": -370.6, "r²SCAN-D4": -373.7, "LC-ωPBE-D3(BJ)": -375.7, "CCSD(T)": -385.6, "ωB97M-V in C-PCM": -368.6}], "agreement": {"margin": 4.0, "all methods": {"on_each_member's_sign": {"agree": 3, "disagree": 0}, "on_each_pair's_order": {"agree": 2, "disagree": 0, "too_close_to_tell": 1}}, "PBE0-D3(BJ) against ωB97M-V": {"on_each_member's_sign": {"agree": 3, "disagree": 0}, "on_each_pair's_order": {"agree": 2, "disagree": 0, "too_close_to_tell": 1}, "mean_difference": 5.97, "mean_absolute_difference_as_percent_of_the_mean_size": 1.5, "mean_absolute_difference_in_changes_between_members_as_percent_of_their_mean_size": 3.2}, "r²SCAN-D4 against ωB97M-V": {"on_each_member's_sign": {"agree": 3, "disagree": 0}, "on_each_pair's_order": {"agree": 2, "disagree": 0, "too_close_to_tell": 1}, "mean_difference": 2.7, "mean_absolute_difference_as_percent_of_the_mean_size": 0.7, "mean_absolute_difference_in_changes_between_members_as_percent_of_their_mean_size": 2.5}, "LC-ωPBE-D3(BJ) against ωB97M-V": {"on_each_member's_sign": {"agree": 3, "disagree": 0}, "on_each_pair's_order": {"agree": 2, "disagree": 0, "too_close_to_tell": 1}, "mean_difference": 0.0667, "mean_absolute_difference_as_percent_of_the_mean_size": 0.1, "mean_absolute_difference_in_changes_between_members_as_percent_of_their_mean_size": 1.0}, "CCSD(T) against ωB97M-V": {"on_each_member's_sign": {"agree": 3, "disagree": 0}, "on_each_pair's_order": {"agree": 2, "disagree": 0, "too_close_to_tell": 1}, "mean_difference": -10.1, "mean_absolute_difference_as_percent_of_the_mean_size": 2.6, "mean_absolute_difference_in_changes_between_members_as_percent_of_their_mean_size": 1.8}, "ωB97M-V in C-PCM against ωB97M-V": {"on_each_member's_sign": {"agree": 3, "disagree": 0}, "on_each_pair's_order": {"agree": 2, "disagree": 0, "too_close_to_tell": 1}, "mean_difference": 4.73, "mean_absolute_difference_as_percent_of_the_mean_size": 1.2, "mean_absolute_difference_in_changes_between_members_as_percent_of_their_mean_size": 8.1}}}]}